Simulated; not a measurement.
{"formula": "Cr2P3", "space_group": "C2/m", "property": "Bader charges", "method": {"name": "r²SCAN, with Bader's analysis of the density", "program": "our DFT code", "known_error": "In our tests on over 100 crystals, our DFT code's and VASP's mean charges of an element differed by 0.01 e in the median, and by about 0.3 e at most, in perchlorates, where our DFT code's match a calculation with all the electrons."}, "notes": ["Sites are numbered by element in the order of the structure's list, and are given only where an element's atoms differ by 0.05 e or more.", "A Bader charge is not an oxidation state: in a salt it's usually smaller, and in an alloy it also counts how the atoms share the space.", "Our own script averages the atoms' charges, and gives any maximum of the density on a bond between two like atoms of a non-metal or metalloid to those atoms.", "Electrons between the atoms, as in an electride, count as an atom's unless the density has a maximum there.", "The remaining notes are on the crystal's structure and ground state.", "r²SCAN puts the magnetic metals Cr, Fe and Co too low in energy beside many of their compounds, so one that has been made can seem unstable, most of all where that element is among its competing phases.", "r²SCAN can give a metal moments that are too large, or that the real one lacks, and can choose the wrong order."], "caution": "The crystal's structure or ground state is in some doubt; see the notes after the results.", "values": {"mean_charges_e": {"Cr": 0.99, "P": -0.66}, "charges_of_unlike_sites_e": {"P1": -0.69, "P2": -0.7, "P3": -0.6}, "mean_basin_volumes_Å3": {"Cr": 9.7, "P": 17.8}}, "structure": {"cell": {"a": 11.786, "b": 3.417, "c": 8.638, "beta": 123.06}, "sites": [["Cr", "4i", 0.1353, 0, 0.3539], ["Cr", "4i", 0.2441, 0, 0.1367], ["P", "4i", 0.1024, 0, 0.8178], ["P", "4i", 0.3799, 0, 0.4652], ["P", "4i", 0.4, 0, 0.8695]], "relaxed_in": "r²SCAN", "starting_structure": "a guess, made by putting other elements into a known structure and scaling its cell"}, "ground_state": {"method": "r²SCAN", "program": "our DFT code", "energy_above_hull_meV_per_atom": 115, "magnetic_order": "antiferromagnetic"}, "notes_on_the_results": {"notes": ["The remaining notes are on the crystal's structure and ground state.", "Started from a learned potential's guess instead, DFT relaxes the crystal into another form, with space group C2/m and 13.35 Å³ per atom, which is 16 meV per atom lower, and which the energy above the hull doesn't count."]}, "run_times": {"this_property": ["Our DFT code, r²SCAN single point with Bader charges (20 atoms, 405 k-points, spin-polarised): 98 s on 16 vCPUs (AMD EPYC)."]}}